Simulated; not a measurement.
{"formula": "YAg2InS4", "space_group": "Imma", "property": "orbital make-up of the electronic states", "method": {"name": "r²SCAN, with Löwdin's projections of the states", "program": "our DFT code", "known_error": "In our tests on 61 crystals, our DFT code and VASP agreed within 0.05 eV on a centre and 1 point on a share nine times in ten, but another choice of orbitals often changes a share by 10 to 60% of itself, and typically moves a centre by 0.1 eV, or by 0.3 for an early metal's d and 0.7 for a metal's p."}, "notes": ["Our DFT code projects the states on free atoms' orbitals, made orthogonal by Löwdin's method, and our own script averages over energy, so counts and shares are approximate.", "A shell's centre is the mean energy of the middle 80% of its filled states, over all its element's atoms, and its marks are the means around their 10% and 90% points. Its count includes its share of the bonds, so a formally empty shell has one too.", "Energies are from the valence-band top, and states are counted down to −12 eV, or −17 for Y 4d, In 5s, In 5p and S 3p. A shell may have gaps between its marks, so its centre is a mean and needn't be a level. Weight in a distant band can pull a mark far out, and the centre too.", "The shares of the highest filled and the lowest empty state are means over any states that are degenerate with them. Those within 0.3 eV can differ, since a flatter band nearby can outweigh that state.", "The rest of the states lies in shells that aren't named, such as most elements' outer s, or in no orbital, as between the atoms. Most metals' empty p shells aren't projected on, so their neighbours' counts and shares take in part of that weight.", "The d shell of Y is wide enough to take in part of the neighbours' states, so its weight in the filled states can be too high.", "These states are calculated without spin–orbit coupling, which would split In 5p.", "The remaining notes are on the crystal's structure and ground state.", "r²SCAN puts Cu's and Ag's filled d levels too high, so such a compound's gap is typically 0.6 to 1.1 eV too narrow, and can close."], "structure": {"cell": {"a": 7.635, "b": 8.016, "c": 10.884}, "sites": [["Ag", "4a", 0, 0, 0], ["Ag", "4c", 0.25, 0.25, 0.25], ["Y", "4b", 0, 0, 0.5], ["In", "4d", 0.25, 0.25, 0.75], ["S", "8h", 0, 0.0234, 0.7519], ["S", "8i", 0.2444, 0.25, 0.4969]], "relaxed_in": "r²SCAN", "starting_structure": "a calculated one from the Alexandria database"}, "values": {"filled_shells": {"Ag 4d": {"electrons_per_atom": 9.9, "centre_eV": -2.96, "lower_mark_eV": -4.1, "upper_mark_eV": -1.3}, "Y 4d": {"electrons_per_atom": 1.7, "centre_eV": null, "lower_mark_eV": null, "upper_mark_eV": -1.0}, "In 5s": {"electrons_per_atom": 0.9, "centre_eV": -6.17, "lower_mark_eV": -12.9, "upper_mark_eV": -2.5}, "In 5p": {"electrons_per_atom": 1.5, "centre_eV": null, "lower_mark_eV": null, "upper_mark_eV": -1.6}, "S 3p": {"electrons_per_atom": 4.8, "centre_eV": -2.71, "lower_mark_eV": -4.8, "upper_mark_eV": -0.6}}, "shares_within_0.3_eV_of_the_valence_band_top_percent": {"S 3p": 66, "Ag 4d": 28, "Y 4d": 2, "In 5p": 1, "the rest": 4}, "shares_within_0.3_eV_of_the_conduction_band_bottom_percent": {"In 5s": 33, "S 3p": 26, "Ag 4d": 5, "Y 4d": 3, "In 5p": 1, "the rest": 32}, "shares_of_the_highest_filled_state_percent": {"S 3p": 69, "Ag 4d": 28, "the rest": 3}, "shares_of_the_lowest_empty_state_percent": {"In 5s": 32, "S 3p": 23, "Ag 4d": 5, "Y 4d": 2, "the rest": 38}}, "ground_state": {"method": "r²SCAN", "program": "our DFT code", "energy_above_hull_meV_per_atom": 61, "magnetic_order": "none"}, "notes_on_the_results": {"notes": ["Part of Y 4d lies far down, among the s bands, which pull its lower mark down to −12.3 eV, and can pull its centre too, which comes out at −4.10 eV, so neither is given as a value.", "Part of In 5p lies far down, among the s bands, which pull its lower mark down to −12.9 eV, and can pull its centre too, which comes out at −6.63 eV, so neither is given as a value."]}, "run_times": {"this_property": ["Our DFT code, r²SCAN single point with density of states (16 atoms, 5×5×5 k-mesh, 9×9×9 k-mesh for the density of states): 30 s on 16 vCPUs (AMD EPYC)."]}}